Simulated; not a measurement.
{"formula": "LaAg5Cl8", "space_group": "I-4", "property": "band gap", "method": {"name": "HSE06, without phonons or spin–orbit coupling, but for the values that name the coupling", "program": "dft", "known_error": "In our tests on 80 compounds of Cu or Ag, HSE06 missed the measured gap by 0.35 eV on average, and was usually too narrow."}, "notes": ["Coordinates of k are in the reciprocal axes of the conventional cell."], "structure": {"cell": {"a": 8.767, "c": 8.317}, "sites": [["Ag", "2a", 0, 0, 0], ["Ag", "8g", 0.1188, 0.2465, 0.6498], ["La", "2c", 0, 0.5, 0.25], ["Cl", "8g", 0.0261, 0.3029, 0.9456], ["Cl", "8g", 0.0475, 0.1946, 0.3383]], "relaxed_in": "r²SCAN", "starting_structure": "a calculated one from the Alexandria database"}, "values": {"band_gap_eV": 3.42, "gap_type": "indirect", "valence_top_at": "zone-boundary point k = (0.5, 0.5, 0.5)", "conduction_bottom_at": "Γ", "least_direct_gap_eV": 3.64, "least_direct_gap_at": "Γ", "band_gap_with_spin_orbit_eV": 3.39}, "ground_state": {"method": "r²SCAN", "program": "dft", "energy_above_hull_meV_per_atom": 37, "band_gap_eV": 2.48, "magnetic_order": "none"}, "notes_on_the_results": {"notes": ["The gap with spin–orbit coupling is HSE06's, less the 0.03 eV that the coupling takes from the gap in r²SCAN on this structure."]}, "run_times": {"this_property": ["HSE06 single point with band energies (14 atoms, 3×3×3 k-mesh, bands at 4 k-points): 24 s on 16 vCPUs (Intel Xeon).", "r²SCAN+SOC single point with band energies (14 atoms, 3×3×3 k-mesh, with a search for the band edges over many further k-points): 36 s on 16 vCPUs (Intel Xeon).", "Together these used 16 vCPU-minutes.", "Of these, the runs added for a study of the band edges with spin–orbit coupling (methods run: r²SCAN+SOC) used 9.6 vCPU-minutes.", "A calculation may also rest on runs that weren't added for it."]}}